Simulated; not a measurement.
{"formula": "BaCu2In", "space_group": "R-3m", "property": "relaxed structure and formation energy", "method": {"name": "r²SCAN", "program": "dft", "known_error": "On alloys and other crystals with few anions or none in our tests, it missed measured formation enthalpies by 0.05 eV per atom and volumes by 1.5% on average. Its competing phases and elements may have used any of our builds. Put on one zero, their energies agreed within 0.13 meV per atom in nine of ten, but about one magnetic run in fifty ended in another state."}, "notes": ["A learned potential took the relaxation's first steps, and DFT finished it. No distortion of lower symmetry was looked for, except any that an order of spins or orbitals brings, so the crystal may be unstable against one.", "The hull is built from a list of measured and predicted phases of these elements, in the same method. Most of those were relaxed by a learned potential and then loosely by DFT, which in a few left the potential's cell as it was.", "In our tests the cohesive energies of 22 transition metals missed by 0.4 eV per atom on average, and a compound carries its elements' errors in proportion.", "The states at the Fermi level are averaged over about 0.1 eV.", "The formation energy is relative to bcc Ba, fcc Cu and tetragonal In.", "Our list of phases has no other structure of this formula, so none was compared."], "structure": {"cell": {"a": 4.517, "c": 17.081}, "sites": [["Ba", "3a", 0, 0, 0], ["Cu", "6c", 0, 0, 0.186], ["In", "3b", 0, 0, 0.5]], "relaxed_in": "r²SCAN", "before_relaxation": {"source": "a calculated one from the Alexandria database", "space_group": "R-3m", "cell": {"a": 4.563, "c": 17.135}, "sites": [["Ba", "3a", 0, 0, 0], ["Cu", "6c", 0, 0, 0.1888], ["In", "3b", 0, 0, 0.5]]}}, "values": {"formation_energy_eV_per_atom": -0.203, "energy_above_hull_meV_per_atom": 86, "cohesive_energy_eV_per_atom": 3.26, "band_gap_eV": 0.0, "states_at_fermi_level_per_eV_per_atom": 0.53, "unenhanced_sommerfeld_coefficient_mJ_per_K2_per_mol_of_atoms": 1.24, "density_g_per_cm3": 6.26, "volume_Å3_per_atom": 25.15, "magnetic_order": "none", "dimensions_of_bonding": 3, "is_polar": false, "nearest_neighbours_Å": {"Cu–In": 2.63, "Ba–Cu": 3.18}, "neighbours": {"Ba": "8 Cu (2 at 3.18 and 6 at 3.62 Å, the nearest two 180° apart) and 6 In at 3.86 Å", "Cu": "3 In at 2.63 Å, 3 Cu at 2.69 Å and 4 Ba (1 at 3.18 and 3 at 3.62 Å)", "In": "6 Cu at 2.63 Å and 6 Ba at 3.86 Å [icosahedron]"}, "lowest_mixture_of_other_formulas": [{"formula": "BaIn", "space_group": "Cmcm", "share_of_atoms": 0.5, "formation_energy_eV_per_atom": -0.579, "structure_is_from": "the Materials Project"}, {"formula": "Cu", "share_of_atoms": 0.5}], "energy_above_that_mixture_meV_per_atom": 86}, "notes_on_the_results": {"notes": ["The relaxed crystal is itself among the listed phases, one built by analogy with a form of BaCu₂Ga.", "No lower state came from starting with parallel spins."]}, "run_times": {"relaxation_and_ground_state": ["The learned potential PET-MAD, first guess at the structure, which DFT may not use (4 atoms): 11 s on 4 vCPUs (AMD EPYC).", "r²SCAN single point, 4 runs (4 atoms): from 8 s (108 k-points, spin-polarised) to 15 s (320 k-points, spin-polarised, light settings) on 4 vCPUs (Intel Xeon), summing to 47 s.", "r²SCAN relaxation (4 atoms, 448 k-points, 4 steps): 18 s on 4 vCPUs (Intel Xeon).", "r²SCAN relaxation (4 atoms, 2,560 k-points, 5 steps): 27 s on 16 vCPUs (Intel Xeon).", "r²SCAN single point with band energies (4 atoms, 500 k-points, bands at 278 k-points): 18 s on 4 vCPUs (Intel Xeon).", "Together these used 13 vCPU-minutes."]}}